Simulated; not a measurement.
{"formula": "SrFe2OS2", "space_group": "Pmmn", "property": "relaxed structure and formation energy", "method": {"name": "r²SCAN", "program": "dft", "known_error": "On compounds other than oxides and halides in our tests, it missed measured formation enthalpies by 0.06 eV per atom and volumes by 1.6% on average. Its competing phases and elements may have used any of our builds. Put on one zero, their energies agreed within 0.13 meV per atom in nine of ten, but about one magnetic run in fifty ended in another state."}, "notes": ["A learned potential took the relaxation's first steps, and DFT finished it. No distortion of lower symmetry was looked for, except any that an order of spins or orbitals brings, so the crystal may be unstable against one.", "The hull is built from a list of measured and predicted phases of these elements, in the same method. Most of those were relaxed by a learned potential and then loosely by DFT, which in a few left the potential's cell as it was.", "In our tests the cohesive energies of 22 transition metals missed by 0.4 eV per atom on average, and a compound carries its elements' errors in proportion.", "Our list of phases has no other structure of this formula, so none was compared.", "Its gap is called direct or indirect in the zone of the magnetic cell, which is twice as large as the crystal's primitive cell and folds its bands.", "r²SCAN can choose the wrong magnetic order, or give one to a crystal that really has none."], "caution": "Some of these results are doubtful; see the notes after them.", "values": {"formation_energy_eV_per_atom": -1.489, "energy_above_hull_meV_per_atom": 0, "cohesive_energy_eV_per_atom": 4.8, "band_gap_eV": 0.49, "gap_is_direct": false, "least_direct_gap_eV": 0.56, "density_g_per_cm3": 4.13, "volume_Å3_per_atom": 18.72, "magnetic_order": "antiferromagnetic", "kind_of_order_is_decided_in_this_method": true, "net_moment_μB_per_formula_unit": 0.0, "dimensions_of_bonding": 3, "is_polar": false, "nearest_neighbours_Å": {"Fe–O": 1.87, "Fe–S": 2.3, "Sr–O": 2.49}, "neighbours": {"Sr": "2 O at 2.49 Å (102° apart) and 6 S (4 at 3.12 and 2 at 3.18 Å)", "Fe": "1 O at 1.87 Å, 3 S (1 at 2.30 and 2 at 2.37 Å) and 2 Fe at 2.74 Å [FeOS₃ tetrahedron, angles 104 to 123°]", "O": "2 Fe at 1.87 Å (124° apart) and 2 Sr at 2.49 Å", "S": "3 Fe (1 at 2.30 and 2 at 2.37 Å) and 3 Sr (2 at 3.12 and 1 at 3.18 Å)"}, "shortest_distances_of_other_pairs_Å": {"Sr–Fe": 3.53, "Sr–Sr": 3.86}, "lowest_mixture_of_other_formulas": [{"formula": "FeS", "space_group": "P4/nmm", "share_of_atoms": 0.333, "formation_energy_eV_per_atom": -0.55, "structure_is_from": "the Materials Project"}, {"formula": "SrS", "space_group": "Fm-3m", "share_of_atoms": 0.333, "formation_energy_eV_per_atom": -2.464, "structure_is_from": "the Materials Project"}, {"formula": "Fe3O4", "space_group": "Fd-3m", "share_of_atoms": 0.292, "formation_energy_eV_per_atom": -1.639, "structure_is_from": "the Materials Project"}, {"formula": "Fe", "share_of_atoms": 0.042}], "energy_above_that_mixture_meV_per_atom": -7}, "structure": {"origin_choice": 2, "cell": {"a": 3.857, "b": 9.212, "c": 6.323}, "sites": [["Sr", "2a", 0.25, 0.25, 0.0017], ["Fe", "4e", 0.25, 0.5704, 0.3847], ["O", "2b", 0.25, 0.75, 0.2462], ["S", "4e", 0.25, 0.5481, 0.7469]], "relaxed_in": "r²SCAN", "before_relaxation": {"source": "a calculated one from the Materials Project", "space_group": "Pmmn", "origin_choice": 2, "cell": {"a": 3.958, "b": 9.741, "c": 6.479}, "sites": [["Sr", "2a", 0.25, 0.25, 0.026], ["Fe", "4e", 0.25, 0.5827, 0.3681], ["O", "2b", 0.25, 0.75, 0.2078], ["S", "4e", 0.25, 0.5502, 0.7393]]}}, "notes_on_the_results": {"notes": ["Through its 2 O and 6 S, Sr shares faces with 2 Sr, edges with 4 Sr and 6 Fe, and corners with 10 Fe. Through its 1 O and 3 S, Fe shares edges with 3 Sr and 2 Fe, and corners with 5 Sr and 3 Fe (Fe–O/S–Fe 109 to 124°).", "The formation energy is relative to fcc Sr (ferromagnetic in r²SCAN, unlike the real metal; the moments lower that metal by about 8 meV per Sr atom), ferromagnetic bcc Fe, O₂ molecules and orthorhombic S₈.", "The relaxed crystal is itself among the listed phases, one from the Materials Project, and the Materials Project or the COD lists a sample in its space group.", "In its magnetic order, a distortion strains the crystal by up to 1.0% and shifts atoms by up to 0.05 Å, which is averaged out in the structure that is given.", "Without a U, the gap in r²SCAN of a compound with moments on an open d shell can be several times too narrow."]}, "run_times": {"relaxation_and_ground_state": ["r²SCAN single point, 5 runs (12 atoms): from 10 s (180 k-points, light settings) to 41 s (180 k-points, spin-polarised, light settings) on 4 vCPUs (AMD EPYC), summing to 2.0 min.", "r²SCAN single point, 25 runs (spin-polarised): from 8 s (12 atoms, 240 k-points, light settings) to 32 s (24 atoms, 96 k-points) on 16 vCPUs, summing to 7.0 min.", "r²SCAN relaxation, 6 runs (spin-polarised): from 22 s (12 atoms, 168 k-points, 8 steps) to 35 s (12 atoms, 96 k-points, 7 steps) on 16 vCPUs, summing to 2.5 min.", "r²SCAN single point with band energies, 2 runs (24 atoms, 96 k-points, spin-polarised): 29 s (bands at 26 k-points) and 43 s (bands at 101 k-points) on 16 vCPUs (AMD EPYC).", "Together these used 3.0 vCPU-hours."]}}